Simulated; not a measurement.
{"series": "Core levels of the products of the adsorption of the compounds MMe3 on bare Cu₂O(111)", "what_changes": "the central atom M", "about": "These values are gathered from the members' own records, and the series may have further members that aren't given here. A pair of members is compared in the methods that have both. The methods disagree on it if two put it in opposite orders, each by more than any stated margin, and it's otherwise too close to tell if one is within that margin. Signs are counted likewise. A percentage is null where the mean size is within the margin. Agreement between methods doesn't show that they're right.", "quantities": [{"quantity": "shift of the named atom's line from the free molecule's, in eV", "methods_and_checks": ["Plane-wave PAW DFT in VASP 6.6.1, as the difference of total energies with and without a core hole, corrected on a surface for the hole's periodic images. Each functional takes the same structure, which r²SCAN+rVV10 in our DFT code relaxed, mostly from a learned potential's proposal. Each element's binding energies are tied to one measured line, so the functionals' agreement on their size shows little, and it's their changes between members that test them. The runs have a frozen core, and on our test molecules r²SCAN's 2p shifts of Al, Si, P and S were on average 6 to 7% larger than all-electron PySCF's, by up to 0.6 eV, and some metals' were off by as large a share or more. A small shift whose initial- and final-state parts nearly cancel can be off by a larger one. A member with unlike atoms of an element gives the sort that its note names. Unless the quantity names an element, that atom can be of another element from one member to the next, as the one that binds comes first. Outside metals each face has its own zero, its vacuum level, so a change of binding energy between faces includes that of their potentials, and spectra wouldn't show it as it stands. Members can differ in their site and coverage, and their own records have the known errors."], "members": [{"member": "AlMe3", "note": "2p3/2 of Al in CH3Al, bonded to C, and to 3 O of the surface; counted from free AlMe3's Al bonded to 3 C; its own record has a doubt; its sort is unchecked against measurements", "r²SCAN": -0.87, "HSE06": -0.87, "PBEsol": -0.96}, {"member": "GaMe3", "note": "2p3/2 of Ga in C2H6Ga, bonded to 2 C, and to 2 O of the surface; counted from free GaMe3's Ga bonded to 3 C; its own record has a doubt; its sort is unchecked against measurements", "r²SCAN": -1.18, "HSE06": -1.14, "PBEsol": -1.21}], "agreement": {"margin": 0.1, "all methods": {"on_each_member's_sign": {"agree": 2, "disagree": 0}, "on_each_pair's_order": {"agree": 1, "disagree": 0}}, "HSE06 against r²SCAN": {"on_each_member's_sign": {"agree": 2, "disagree": 0}, "on_each_pair's_order": {"agree": 1, "disagree": 0}, "mean_difference": 0.02, "mean_absolute_difference_as_percent_of_the_mean_size": 2.0, "mean_absolute_difference_in_changes_between_members_as_percent_of_their_mean_size": 12.9}, "PBEsol against r²SCAN": {"on_each_member's_sign": {"agree": 2, "disagree": 0}, "on_each_pair's_order": {"agree": 1, "disagree": 0}, "mean_difference": -0.06, "mean_absolute_difference_as_percent_of_the_mean_size": 5.9, "mean_absolute_difference_in_changes_between_members_as_percent_of_their_mean_size": 19.4}}}, {"quantity": "C 1s binding energy from the clean face's vacuum level, in eV", "methods_and_checks": ["Plane-wave PAW DFT in VASP 6.6.1, as the difference of total energies with and without a core hole, corrected on a surface for the hole's periodic images. Each functional takes the same structure, which r²SCAN+rVV10 in our DFT code relaxed, mostly from a learned potential's proposal. Each element's binding energies are tied to one measured line, so the functionals' agreement on their size shows little, and it's their changes between members that test them. The runs have a frozen core, and on our test molecules r²SCAN's 2p shifts of Al, Si, P and S were on average 6 to 7% larger than all-electron PySCF's, by up to 0.6 eV, and some metals' were off by as large a share or more. A small shift whose initial- and final-state parts nearly cancel can be off by a larger one. A member with unlike atoms of an element gives the sort that its note names. Unless the quantity names an element, that atom can be of another element from one member to the next, as the one that binds comes first. Outside metals each face has its own zero, its vacuum level, so a change of binding energy between faces includes that of their potentials, and spectra wouldn't show it as it stands. Members can differ in their site and coverage, and their own records have the known errors."], "members": [{"member": "AlMe3", "note": "1s of C in CH3, bonded to 3 H, and to O of the surface; its own record has a doubt; its sort is unchecked against measurements. Its energy was slow to settle, probably as electrons drifted into a level that the hole pulls down, so every functional's value may include some or all of that transfer.", "r²SCAN": 291.22, "HSE06": 291.3, "PBEsol": 291.12}, {"member": "GaMe3", "note": "1s of C in CH3, bonded to 3 H, and to O of the surface; its own record has a doubt; its sort is unchecked against measurements. Its energy was slow to settle, probably as electrons drifted into a level that the hole pulls down, so every functional's value may include some or all of that transfer.", "r²SCAN": 291.11, "HSE06": 291.15, "PBEsol": 291.03}], "agreement": {"margin": 0.1, "all methods": {"on_each_member's_sign": {"agree": 2, "disagree": 0}, "on_each_pair's_order": {"agree": 0, "disagree": 0, "too_close_to_tell": 1}}, "HSE06 against r²SCAN": {"on_each_member's_sign": {"agree": 2, "disagree": 0}, "on_each_pair's_order": {"agree": 1, "disagree": 0}, "mean_difference": 0.06, "mean_absolute_difference_as_percent_of_the_mean_size": 0.0, "mean_absolute_difference_in_changes_between_members_as_percent_of_their_mean_size": 36.4}, "PBEsol against r²SCAN": {"on_each_member's_sign": {"agree": 2, "disagree": 0}, "on_each_pair's_order": {"agree": 0, "disagree": 0, "too_close_to_tell": 1}, "mean_difference": -0.09, "mean_absolute_difference_as_percent_of_the_mean_size": 0.0, "mean_absolute_difference_in_changes_between_members_as_percent_of_their_mean_size": 18.2}}}, {"quantity": "shift from the substrate's own line, of a surface atom that the species has changed, in eV", "methods_and_checks": ["Plane-wave PAW DFT in VASP 6.6.1, as the difference of total energies with and without a core hole, corrected on a surface for the hole's periodic images. Each functional takes the same structure, which r²SCAN+rVV10 in our DFT code relaxed, mostly from a learned potential's proposal. Each element's binding energies are tied to one measured line, so the functionals' agreement on their size shows little, and it's their changes between members that test them. The runs have a frozen core, and on our test molecules r²SCAN's 2p shifts of Al, Si, P and S were on average 6 to 7% larger than all-electron PySCF's, by up to 0.6 eV, and some metals' were off by as large a share or more. A small shift whose initial- and final-state parts nearly cancel can be off by a larger one. A member with unlike atoms of an element gives the sort that its note names. Unless the quantity names an element, that atom can be of another element from one member to the next, as the one that binds comes first. Outside metals each face has its own zero, its vacuum level, so a change of binding energy between faces includes that of their potentials, and spectra wouldn't show it as it stands. Members can differ in their site and coverage, and their own records have the known errors."], "members": [{"member": "AlMe3", "note": "1s of surface O bonded to Cu, and to C and Al of the species; the mean of 1 at 0.72 and 1 at 1.13 in r²SCAN; its own record has a doubt; its sort is unchecked against measurements", "r²SCAN": 0.92, "HSE06": 0.97, "PBEsol": 0.75}, {"member": "GaMe3", "note": "1s of surface O bonded to Cu, and to C and Ga of the species; its own record has a doubt; its sort is unchecked against measurements", "r²SCAN": 0.82, "HSE06": 0.85, "PBEsol": 0.69}], "agreement": {"margin": 0.1, "all methods": {"on_each_member's_sign": {"agree": 2, "disagree": 0}, "on_each_pair's_order": {"agree": 0, "disagree": 0, "too_close_to_tell": 1}}, "HSE06 against r²SCAN": {"on_each_member's_sign": {"agree": 2, "disagree": 0}, "on_each_pair's_order": {"agree": 0, "disagree": 0, "too_close_to_tell": 1}, "mean_difference": 0.04, "mean_absolute_difference_as_percent_of_the_mean_size": 4.6, "mean_absolute_difference_in_changes_between_members_as_percent_of_their_mean_size": 20.0}, "PBEsol against r²SCAN": {"on_each_member's_sign": {"agree": 2, "disagree": 0}, "on_each_pair's_order": {"agree": 0, "disagree": 0, "too_close_to_tell": 1}, "mean_difference": -0.15, "mean_absolute_difference_as_percent_of_the_mean_size": 17.2, "mean_absolute_difference_in_changes_between_members_as_percent_of_their_mean_size": 40.0}}}]}